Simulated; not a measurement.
{"formula": "La3Ti3O8Se2", "space_group": "P2_1/m", "property": "refractive index and optical absorption", "method": {"name": "r²SCAN+U by independent particles, moved to HSE06's gap, without excitons, local fields, phonons or spin–orbit coupling", "program": "dft", "known_error": "We have no test on magnets, and in our tests on 54 other crystals with direct gaps over 1.2 eV, it missed the refractive index measured below the gap by 3% on average."}, "notes": ["In a magnet one shift for all transitions is crude, and those within an ion's own shell, which colour many such crystals, are missing. Its magnetic order, with its orbitals, has less symmetry than the given structure, and so adds to any difference between polarisations. Domains, or warmth, would average that part out. r²SCAN+U misplaces the f levels of La, so the transitions from or to them are unreliable.", "HSE06 can hold up moments and open a false gap in a compound that is really a metal, as many with one d electron or a mixed valence are.", "The onsets share the error of HSE06's gap. In our tests on seven magnetic oxides of Ti or V, HSE06's gap was 0.9 to 2.2 eV wider than the measured one.", "The remaining notes are on the crystal's structure and ground state.", "r²SCAN+U can choose the wrong magnetic order, or give one to a crystal that really has none.", "A U can give moments to a compound with one d electron that really has none, as it does the metal SrVO₃, and VO₂, whose ions really pair."], "values": {"refractive_index_at_long_wavelengths": 2.34, "electronic_permittivity": 5.46, "refractive_index_at_589_nm": 2.63, "refractive_index_at_589_nm_by_polarisation": {"at 55° from c": 2.36, "at 20° from b": 2.52, "at 31° from a": 2.99}, "birefringence_at_long_wavelengths": 0.201, "birefringence_at_589_nm": 0.625, "abbe_number": null, "onset_of_direct_absorption_at_1_per_μm_eV": 1.86, "onset_above_band_gap_eV": 0.11, "onset_of_direct_absorption_at_10_per_μm_eV": 3.86, "direct_absorption_at_589_nm_per_μm": 4.9, "efficiency_of_an_ideal_solar_cell_0.5_μm_thick_by_direct_absorption_percent": 22.9}, "structure": {"cell": {"a": 9.955, "b": 3.976, "c": 13.831, "beta": 110.99}, "sites": [["La", "2e", 0.1142, 0.25, 0.1648], ["La", "2e", 0.1819, 0.25, 0.591], ["La", "2e", 0.3293, 0.25, 0.917], ["Ti", "2e", 0.4526, 0.25, 0.4056], ["Ti", "2e", 0.5488, 0.25, 0.2305], ["Ti", "2e", 0.7818, 0.25, 0.5992], ["O", "2e", 0.2524, 0.25, 0.422], ["O", "2e", 0.3795, 0.25, 0.2512], ["O", "2e", 0.4063, 0.25, 0.7652], ["O", "2e", 0.5276, 0.25, 0.087], ["O", "2e", 0.5705, 0.25, 0.5646], ["O", "2e", 0.64, 0.25, 0.383], ["O", "2e", 0.8565, 0.25, 0.7374], ["O", "2e", 0.9108, 0.25, 0.5311], ["Se", "2e", 0.8211, 0.25, 0.9806], ["Se", "2e", 0.8633, 0.25, 0.2528]], "relaxed_in": "r²SCAN+U (U = 1.4 eV on Ti)", "starting_structure": "a guess, made by putting other elements into another crystal's structure, and relaxing or resizing it with learned potentials"}, "ground_state": {"method": "r²SCAN+U", "program": "dft", "energy_above_hull_meV_per_atom": 0, "magnetic_order": "antiferromagnetic"}, "notes_on_the_results": {"notes": ["Every transition is moved up by 0.73 eV, which makes the least direct gap 1.76 eV, as in HSE06. That is also its band gap, to within 0.02 eV.", "The transition across r²SCAN+U's least direct gap is forbidden or nearly so: its Kane energy 2|p|²/m is under 0.01 eV. The first transition at that point whose mean Kane energy is 1 eV or more lies 2.33 eV higher.", "Some polarisation reaches 1 per μm at 1.79 eV, and at 2.17 eV all of them do, a spread of 0.38 eV. The first polarisation lies at 16° from a and the last at 45° from c, 70° apart.", "Up to 9 eV, the mean ε₂, smoothed by 0.1 eV, has peaks of 1.2 at 2.2 eV and 7.5 at 7.4 eV.", "Light of 589 nm lies above the direct gap, so the index there is the real part of a complex one, which we haven't tested and which can change fast with the wavelength. The mean index doesn't rise from 656 nm to 486, where it is 2.54 and 2.33, so it has no Abbe number.", "Sunlight (AM1.5G) offers 21.2 mA/cm² above the band gap of 1.75 eV, of which a film 500 nm thick on a mirror, with no reflection at its front, absorbs 17.2. With only the radiative loss of a perfect absorber with that gap, a film's efficiency would be 22.9%."]}, "run_times": {"this_property": ["HSE06 single point with band energies (64 atoms, 8 k-points, bands at 1 k-point, spin-polarised): 2.4 min on 32 vCPUs (AMD EPYC).", "r²SCAN+U single point with independent-particle optics (64 atoms, 48 k-points, 710 bands, k·p interpolation between the k-points, spin-polarised): 21 min on 16 vCPUs (Intel Xeon).", "r²SCAN+U single point with independent-particle optics (64 atoms, 48 k-points, 1 k-point for the optics, 288 empty bands, spin-polarised): 3.2 min on 32 vCPUs (AMD EPYC).", "Together these used 8.6 vCPU-hours."]}}